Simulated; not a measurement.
{"formula": "La2Cu3In5", "space_group": "Ibam", "property": "relaxed structure and formation energy", "method": {"name": "r²SCAN", "program": "dft", "known_error": "On alloys and other crystals with few anions or none in our tests, it missed measured formation enthalpies by 0.05 eV per atom and volumes by 1.5% on average. Its competing phases and elements may have used any of our builds. Put on one zero, their energies agreed within 0.13 meV per atom in nine of ten, but about one magnetic run in fifty ended in another state."}, "notes": ["A learned potential took the relaxation's first steps, and DFT finished it. No distortion of lower symmetry was looked for, except any that an order of spins or orbitals brings, so the crystal may be unstable against one.", "The hull is built from a list of measured and predicted phases of these elements, in the same method. Most of those were relaxed by a learned potential and then loosely by DFT, which in a few left the potential's cell as it was.", "In our tests the cohesive energies of 22 transition metals missed by 0.4 eV per atom on average, and a compound carries its elements' errors in proportion.", "The states at the Fermi level are averaged over about 0.1 eV.", "A label such as Cu1 counts that element's sites, in the structure's order.", "The formation energy is relative to double hcp La, fcc Cu and tetragonal In.", "Our list of phases has no other structure of this formula, so none was compared."], "structure": {"cell": {"a": 11.037, "b": 12.828, "c": 6.414}, "sites": [["La", "8j", 0.2492, 0.369, 0], ["Cu", "4a", 0, 0, 0.25], ["Cu", "8j", 0.1273, 0.6252, 0], ["In", "4b", 0.5, 0, 0.25], ["In", "8g", 0, 0.2523, 0.25], ["In", "8j", 0.143, 0.1066, 0]], "relaxed_in": "r²SCAN", "before_relaxation": {"source": "a calculated one from the Alexandria database", "space_group": "Ibam", "cell": {"a": 11.251, "b": 12.797, "c": 6.444}, "sites": [["La", "8j", 0.2445, 0.3657, 0], ["Cu", "4a", 0, 0, 0.25], ["Cu", "8j", 0.1259, 0.628, 0], ["In", "4b", 0.5, 0, 0.25], ["In", "8g", 0, 0.2467, 0.25], ["In", "8j", 0.1478, 0.1031, 0]]}}, "values": {"formation_energy_eV_per_atom": -0.434, "energy_above_hull_meV_per_atom": 13, "cohesive_energy_eV_per_atom": 3.59, "band_gap_eV": 0.0, "states_at_fermi_level_per_eV_per_atom": 0.42, "unenhanced_sommerfeld_coefficient_mJ_per_K2_per_mol_of_atoms": 0.99, "density_g_per_cm3": 7.63, "volume_Å3_per_atom": 22.7, "magnetic_order": "none", "dimensions_of_bonding": 3, "is_polar": false, "nearest_neighbours_Å": {"Cu–In": 2.55, "La–In": 3.27}, "neighbours": {"La": "10 In at 3.27 to 3.60 Å and 6 Cu at 3.41 to 3.61 Å", "Cu1": "6 In (4 at 2.63 and 2 at 3.24 Å), 2 Cu at 3.21 Å and 4 La at 3.61 Å [distorted cuboctahedron]", "Cu2": "5 In (1 at 2.55, 2 at 2.65 and 2 at 2.67 Å) and 4 La (1 at 3.41, 2 at 3.48 and 1 at 3.55 Å)", "In1": "4 Cu at 2.67 Å, 4 In (2 at 3.18 and 2 at 3.21 Å) and 4 La at 3.60 Å [distorted cuboctahedron]", "In2": "3 Cu (2 at 2.65 and 1 at 3.24 Å), 5 In (2 at 2.92, 1 at 3.18 and 2 at 3.21 Å) and 4 La (2 at 3.52 and 2 at 3.56 Å) [distorted cuboctahedron]", "In3": "3 Cu (1 at 2.55 and 2 at 2.63 Å), 2 In at 2.92 Å and 4 La (1 at 3.27, 2 at 3.44 and 1 at 3.56 Å)"}, "lowest_mixture_of_other_formulas": [{"formula": "LaCuIn3", "space_group": "I4mm", "share_of_atoms": 0.667, "formation_energy_eV_per_atom": -0.489, "structure_is_by_analogy": true}, {"formula": "LaCu5In", "space_group": "Pnnm", "share_of_atoms": 0.233, "formation_energy_eV_per_atom": -0.233, "structure_is_from": "the Materials Project"}, {"formula": "LaIn2", "space_group": "Imma", "share_of_atoms": 0.1, "formation_energy_eV_per_atom": -0.67, "structure_is_from": "the Materials Project"}], "energy_above_that_mixture_meV_per_atom": 13}, "notes_on_the_results": {"notes": ["No lower state came from starting with parallel or opposed spins."]}, "run_times": {"relaxation_and_ground_state": ["The learned potential PET-MAD, first guess at the structure, which DFT may not use (20 atoms): 13 s on 4 vCPUs (AMD EPYC).", "r²SCAN single point, 2 runs (20 atoms): 46 s (96 k-points, light settings) and 47 s (24 k-points, spin-polarised) on 4 vCPUs (Intel Xeon).", "r²SCAN single point, 9 runs: from 18 s (20 atoms, 96 k-points, spin-polarised, light settings) to 69 s (40 atoms, 48 k-points, spin-polarised, light settings) on 16 vCPUs (Intel Xeon), summing to 5.0 min.", "r²SCAN relaxation, 2 runs (20 atoms): 27 s (96 k-points, 5 steps) and 31 s (256 k-points, 3 steps) on 16 vCPUs (Intel Xeon).", "r²SCAN single point with band energies (20 atoms, 96 k-points, bands at 117 k-points): 51 s on 16 vCPUs (Intel Xeon).", "Together these used 1.9 vCPU-hours."]}}